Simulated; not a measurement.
{"formula": "Pd6Au2BP", "space_group": "R-3", "property": "Mössbauer parameters", "of": {"nucleus": "197Au"}, "method": {"name": "r²SCAN", "program": "dft", "known_error": "Those of linear gold(I) were 11 to 38% too small, and those of square-planar gold(III) up to 1.9 mm/s off, most of all where the measured one is near zero."}, "notes": ["Spin–orbit coupling is left out, which can move the gradients at and beside Au. In our tests it moved some heavy elements' by next to nothing, and Bi's in Bi₂Se₃ by over half."], "structure": {"cell": {"a": 6.503, "c": 12.381}, "sites": [["Pd", "18f", 0.0449, 0.2775, 0.0999], ["Au", "6c", 0, 0, 0.2941], ["B", "3a", 0, 0, 0], ["P", "3b", 0, 0, 0.5]], "relaxed_in": "r²SCAN", "starting_structure": "a calculated one from the Alexandria database"}, "values": {"sites": {"Au": {"isomer_shift_mm_per_s": null, "quadrupole_splitting_mm_per_s": -0.62, "Vzz_1e21_V_per_m2": -5.8, "asymmetry": 0, "Vzz_axis": "along c (towards a neighbouring P)"}}}, "ground_state": {"method": "r²SCAN", "program": "dft", "energy_above_hull_meV_per_atom": 63, "magnetic_order": "none"}, "notes_on_the_results": {"notes": ["The parameters are for atoms at rest. Velocities are for the γ ray of 77.3 keV. The splitting has the sign of eQVzz, for the ground level's tabulated quadrupole moment Q of +547 mb (Stone, IAEA, INDC(NDS)-0833, 2021).", "At Au the isomer shift comes out as +0.79 mm/s.", "By Löwdin's projections in the DFT code, Au's d orbitals hold 9.72 electrons, and dxy + dx²−y² − (dxz + dyz)/2 − dz² is +0.07, with z along the axis of Vzz. These counts move charge from anions to cations, so they compare only between sites with like neighbours, and to about 0.03 electron. A positive imbalance makes Vzz more positive, but uneven p orbitals, which aren't counted, often outweigh it.", "The isomer shift is against a source in Pt, from the density at the nucleus by a straight line that is fitted to the measured shifts of 12 sites. It misses those by nearly a fifth of their range, so the shift isn't given as a value."]}, "run_times": {"this_property": ["r²SCAN single point with electric field gradients (10 atoms, 3,200 k-points): 78 s on 16 vCPUs (Intel Xeon).", "r²SCAN single point with electric field gradients on a coarser k-mesh as a check (10 atoms, 1,296 k-points): 2.0 min on 4 vCPUs (Intel Xeon).", "r²SCAN single point (10 atoms, 640 k-points): 12 s on 16 vCPUs (AMD EPYC).", "Together these used 32 vCPU-minutes."]}}